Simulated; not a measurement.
{"film": "amorphous In–Ga–Zn oxide (In:Ga:Zn = 5:1:3)", "defect": "one H in an oxygen vacancy", "method": "Plane-wave PAW DFT in VASP 6.6.1, with the potentials In_d, Ga_d_GW, Zn, O and H, at 450 eV, in a periodic amorphous cell of about 72 metal atoms, made self-consistent at the one k-point (¼, ¼, ¼). Each run begins with a rough one in PBEsol, which in a charged cell gives a BRMIX warning, as it starts from neutral atoms. Every run is a single point at a structure that r²SCAN relaxed in our DFT code, in a cell that a learned potential had quenched. A defect's structure is a minimum from a search about one site. It needn't be the lowest there, nor its charge the stable one. The cell has one defect for about 100 O, and a uniform background cancels any charge. Its O are matched to the perfect film's by the least movement, which also names any vacant site, and a distance from the defect is from the nearest of that site and its H. r²SCAN and LAK are meta-GGAs, and HSE06 is a screened hybrid. A shift is a core electron's binding energy, as XPS sees it, less its element's mean in the perfect cell. An initial-state shift has no hole, and is that of the depth of r²SCAN's 1s level, for the metals too. A shift with the hole comes from the cost in total energy of taking an electron from one atom's O 1s, In 3d, Ga 2p or Zn 2p shell and out of the cell, while the valence electrons relax, without spin, and the atoms and the other core electrons are held. That cost less the 1s level's depth is set against its mean over eight O, or two atoms of that metal, drawn at random from the perfect cell, and the difference is added to the initial-state shift. A defect's cell is aligned with the perfect one on the levels of the half of the atoms that lie furthest from the defect. The atoms described are any hydroxyl's O, the nearest metal to any H on metal and, where electrons are trapped, the nearby metal or pair of metals whose spheres gain most s electrons in r²SCAN. Beside an H, those must also match the metals that hold the electrons in our DFT code. If that leaves no O or no metal, the most changed one is added, which is that within 4 Å whose 1s level the defect moves most, up or down. In, Ga and Zn count as bonded to O within 2.65, 2.35 and 2.5 Å, and to H within 2.45, 2.2 and 2.25, and H to O within 1.3.", "film's_making": "The film is modelled by 6 cubic, periodic and stoichiometric cells of 168 atoms, with no surface and no hydrogen of their own. A learned potential cooled each from a melt, at 10 K/ps from 1,900 to 700 K, at no pressure. 2 more of this film's cells were dropped for beginning to crystallise. r²SCAN relaxed the cells to zero pressure, though a cube keeps a shear stress of about 1 GPa, and aged them: it put a vacancy (neutral, and +2) or a proton at each O, or a hydride beside each metal atom, relaxed, undid that and relaxed again, and kept any form that was over 0.04 eV lower with no O–O or metal–metal bond. A wider search can still find lower ones. A sputtered or ALD film isn't made so, and its structure may differ.", "known_errors": "An initial-state shift can have the wrong sign beside a defect: in our first 450 or so defects, r²SCAN's hole added 0.4 to 1.0 eV at a hydroxyl, and took 0.3 to 1.0 eV from a metal with trapped electrons, 0.2 ± 0.1 from a hydride's metal and 0.1 ± 0.2 from an O beside a vacancy. Beside a charged defect that was alone, with no free carriers, the shifts would be roughly 0.2 eV higher for each positive charge and lower for each negative one, which can be 100% of them, and that isn't added. The few drawn atoms leave the zero of the shifts with a hole unsure by about 0.04 eV, or 8% of a shift of 0.5 eV. In five defects' cells, a cutoff of 600 eV or four k-points moved r²SCAN's shifts by at most 0.01 eV, or 2% of their mean size. Between gases, such shifts were within about 5% of those of PySCF with all electrons, though each metal had only two or three gases. No larger cell was tried, and no second code has repeated a film.", "lab_check": "Against hydroxyls' measured O 1s shifts in eight crystalline hydroxides and oxyhydroxides, r²SCAN's were 14% (0.16 eV) off on average, mostly too small, which passes our bar of 25%. LAK's and HSE06's were 12% off. In amorphous InGaZnO₄, ZnGa₂O₄ and ZnAl₂O₄, seven separations of O 1s from a metal's line, less the same in that metal's own oxide, were 92% (0.23 eV) off in r²SCAN, which misses that bar, though the sources themselves scatter by 0.1 to 0.3 eV. The shifts of metal–metal bonds in GaSe and InSe had the right sign and were 33% too small, but are too few for a test. No shift at a vacancy or a hydride was checked.", "series": "XPS shifts: single H atoms in oxygen vacancies in amorphous In–Ga–Zn oxide (In:Ga:Zn = 5:1:3)", "cell": {"name": "cell 2, site 135", "atoms_with_no_defect": "In40 Ga8 Zn24 O96", "side_Å": 12.97, "film's_density_g/cm³": 6.31}, "charge": "−1", "hydrogen_is": "H on metal", "metals_about_the_vacant_site_in_the_perfect_film": "In4", "atoms_within_4_Å_of_the_defect_or_described_below,_by_their_numbers_in_this_cell,_xyz_in_Å": "the vacant site: -1.24 1.21 -0.28; H 167: 0.00 0.00 0.00; In 31: -1.56 0.61 -1.87; Zn 66: 0.47 -1.38 -0.99; In 15: -1.77 2.89 -0.07; In 27: 1.16 1.42 0.12; In 1: -2.38 0.34 1.35; O 135: -1.80 -1.42 0.37; O 126: 0.49 1.77 -1.98; O 161: 2.10 -0.45 -1.37; O 107: 2.13 0.14 1.55; O 156: 0.19 3.23 0.81; O 79: -0.59 0.82 2.51; O 134: -2.56 2.49 1.89; O 75: -0.67 -1.19 -2.56; Ga 40: 0.88 -0.24 2.86; O 104: 0.73 -2.96 0.18; Zn 64: -0.81 -2.64 1.51; O 123: -3.39 -0.47 -2.09; Zn 68: -0.51 3.22 -2.81; O 112: -1.95 1.99 -3.47; O 86: -3.54 3.61 -1.11; O 111: -0.90 4.50 -1.33; O 122: 0.05 -1.89 3.08; In 32: 2.01 0.81 -3.11; O 82: -4.73 0.00 0.61; Zn 58: 2.45 -2.79 0.93; In 29: -2.73 -2.40 -1.26; O 110: 3.11 2.29 -0.08", "about_this_form": ["A wider search in r²SCAN has since found a lower form at this site and charge.", "In r²SCAN this form's highest filled level lies over the conduction edge or within 0.3 eV of it, so in a larger cell the band may take its electrons.", "Its H is bonded as at charge +1, and metals nearby trap the two further electrons. Except in Ga-rich films with no In, such forms nearly always lie over their site's form at +1 in HSE06, even with the Fermi level at the conduction edge."], "atoms": [{"line": "O 1s of atom 161", "is": "the most changed O within 4 Å", "neighbours_(and_how_many_O_each_metal_has)": "Zn at 1.92 Å (3 O), In at 2.08 Å (5 O), In at 2.15 Å (5 O), In at 2.57 Å (5 O)", "from_the_defect_Å": 2.55, "in_the_perfect_film": "Zn at 1.92 Å (4 O), In at 2.13 Å (5 O), In at 2.23 Å (5 O), In at 2.48 Å (6 O)", "moved_from_there_Å": 0.27, "initial-state_shift_in_r²SCAN_eV": -0.62, "of_which_the_change_from_the_perfect_film_eV": -0.36, "shift_with_the_hole_eV": {"r²SCAN": -0.67, "LAK": -0.67, "HSE06": -0.7}}, {"line": "Zn 2p of atom 66", "is": "the nearest metal to an H on metal", "neighbours": "O at 1.92, 1.95 and 1.98 Å; H at 1.77 Å; nearest metal In at 2.98 Å", "from_the_defect_Å": 1.76, "in_the_perfect_film": "O at 1.92, 1.95, 1.96 and 2.18 Å; nearest metal Zn at 2.97 Å", "moved_from_there_Å": 0.21, "initial-state_shift_in_r²SCAN_eV": 0.17, "of_which_the_change_from_the_perfect_film_eV": -0.08, "shift_with_the_hole_eV": {"r²SCAN": -0.18, "LAK": -0.22, "HSE06": -0.21}}, {"line": "In 3d of atom 15", "is": "a metal with a share of the trapped electrons", "neighbours": "O at 2.15, 2.18, 2.18 and 2.22 Å; nearest metal In at 2.90 Å", "from_the_defect_Å": 1.77, "in_the_perfect_film": "O at 2.10, 2.11, 2.12, 2.12 and 2.17 Å; nearest metal In at 3.03 Å", "moved_from_there_Å": 0.41, "s_electrons_gained_in_r²SCAN": 0.08, "initial-state_shift_in_r²SCAN_eV": 0.26, "of_which_the_change_from_the_perfect_film_eV": 0.28, "shift_with_the_hole_eV": {"r²SCAN": -0.29, "LAK": -0.3, "HSE06": -0.33}}, {"line": "In 3d of atom 31", "is": "a metal with a share of the trapped electrons", "neighbours": "O at 2.12, 2.13, 2.15 and 2.36 Å; nearest metal In at 2.90 Å", "from_the_defect_Å": 1.72, "in_the_perfect_film": "O at 2.07, 2.07, 2.11, 2.13 and 2.31 Å; nearest metal Zn at 3.00 Å", "moved_from_there_Å": 0.46, "s_electrons_gained_in_r²SCAN": 0.07, "initial-state_shift_in_r²SCAN_eV": 0.2, "of_which_the_change_from_the_perfect_film_eV": 0.17, "shift_with_the_hole_eV": {"r²SCAN": -0.36, "LAK": -0.36, "HSE06": -0.42}}], "other_atoms_within_4_Å": {"columns": "the atom (and its neighbours), its distance from the defect in Å, its initial-state shift in r²SCAN, and the change in that from the perfect film, in eV", "rows": ["In 27 (5 O and 1 H, was 6 O) 1.84 -0.04 -0.28", "In 1 (5 O) 2.18 0.09 0.16", "O 135 (In2Zn, was In2Zn2) 2.33 -0.29 -0.29", "O 126 (In3Zn) 2.49 -0.02 -0.08", "O 107 (InGaZn) 2.64 -0.31 -0.18", "O 156 (In3Zn) 2.70 -0.17 -0.01", "O 79 (InGaZn) 2.70 -0.56 0.08", "O 134 (In3Zn) 2.84 0.13 0.03", "O 75 (In2Zn) 2.90 -0.14 -0.06", "Ga 40 (4 O) 3.00 -0.45 0.08", "O 104 (GaZn3) 3.06 0.74 0.17", "Zn 64 (4 O) 3.15 -0.13 0.00", "O 123 (In3Zn) 3.27 -0.22 -0.10", "Zn 68 (4 O) 3.31 -0.07 0.06", "O 112 (In3Zn) 3.36 0.02 -0.14", "O 86 (In4, was In3) 3.42 -0.41 -0.04", "O 111 (In2Zn2) 3.46 0.01 0.02", "O 122 (GaZn2) 3.61 0.01 0.02", "In 32 (5 O) 3.79 -0.08 0.03", "O 82 (In2Zn2, was InZn2) 3.80 -0.07 0.28", "Zn 58 (3 O, was 4 O) 3.83 0.52 0.25", "In 29 (5 O) 3.84 -0.45 -0.07", "O 110 (In2Zn2) 3.86 0.13 0.07"]}, "initial-state_shifts_in_r²SCAN_of_the_cell's_95_O": {"mean_change_from_the_perfect_film_of_the_16_within_4_Å_eV": -0.04, "greatest_eV": {"here": 1.1, "at_the_same_sites_in_the_perfect_film": 1.08}, "number_over_+0.8_eV": {"here": 2, "at_the_same_sites_in_the_perfect_film": 2}}, "rough_addition_to_the_shifts_beside_the_defect_if_it_were_alone,_with_no_background_or_free_carriers,_as_a_point_charge_in_the_film's_calculated_static_permittivity_eV": -0.18, "mean_seconds_for_one_hole_on_16_vCPUs,_with_the_last_two_starting_from_r²SCAN's_orbitals": {"the start in PBEsol": 248, "r²SCAN": 435, "LAK": 505, "HSE06": 2625}, "run_times": ["r²SCAN ground state, with core levels and field gradients, in VASP, 2 runs (168 atoms): 549 to 593 s each on 16 vCPUs (AMD EPYC, Intel Xeon).", "single points with a core hole in r²SCAN, then LAK, then HSE06, in VASP, 4 runs (168 atoms): 3,003 to 4,653 s each on 16 vCPUs (AMD EPYC, Intel Xeon).", "LAK ground state, with core levels and field gradients, in VASP (168 atoms): 614 s on 16 vCPUs (AMD EPYC).", "HSE06 ground state, with core levels and field gradients, in VASP (168 atoms): 2,508 s on 16 vCPUs (Intel Xeon)."]}